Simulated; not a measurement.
{"material": "P3₂21 SiO₂(01-11) on Fm-3m Ag(110)", "what": "A dielectric film's permittivity, and the inverse capacitance of its ideal interface, calculated in r²SCAN+rVV10", "check_against_measurements": "The interface capacitance from this method failed its check against measurements, so it is only an ideal, abrupt interface's and shouldn't be taken for a real device's. On six measured capacitors it did worse than guessing, being about 60 m²/F too low for two of amorphous Al₂O₃, for which sapphire stood in, and from 7 too low to 9 too high for the others. The permittivities were far better than guessing, but also missed the bars that were set beforehand: the static one through a few crystals with soft modes, and the electronic one narrowly.", "cell": {"method": "Both lattices are from r²SCAN+rVV10 in VASP, and the electrode is strained to fit the film. This is the pair's smallest fit, whose faces needn't be those that would grow. The learned potential PET-MAD, with D3's dispersion, relaxed 32 placings and chose the endings and how the two lie. r²SCAN+rVV10 in our DFT code then relaxed the stack to 0.01 eV/Å, within any symmetry that it nearly had, and with the electrode's last 3 Å held where that potential left it. The DFT runs have no spin. It wasn't searched for unstable modes, and nothing tests whether the two would react.", "film": {"bulk_lattice_lengths_A": [4.874, 4.874, 5.383], "atoms": 126, "thickness_between_outer_atoms_A": 22.2, "plane_at_the_interface_before_relaxing": "2 O"}, "electrode": {"bulk_lattice_lengths_A": [4.083, 4.083, 4.083], "atoms": 42, "thickness_between_outer_atoms_A": 9.0, "plane_at_the_interface_before_relaxing": "6 Ag", "strain_in_the_plane": "−2.5% and −3.3%"}, "shortest_distance_across": "2.16 Å, from the electrode's Ag to the film's O"}, "with_frozen_ions": {"method": "r²SCAN+rVV10, with electrons and then holes drawn in by a charged sheet over the film. The ions are frozen.", "program": "our DFT code", "no_value": "The gate changed the filling of the film's own levels by more than our limit, which is 2% of the added carriers, with both electrons and holes. That says nothing of a real stack's leakage, since this functional's gaps are too narrow and the levels may belong to the film's cut faces."}, "bulk_crystal": {"method": "The dielectric response of the film's bulk crystal in r²SCAN+rVV10, along the film's normal, at 0 K and in a fixed cell", "program": "our DFT code", "known_error": "Against measurements, the electronic value was 5% too high on average (41 crystals). The static one was a median of 5% off (43), but up to 60% too high where a mode is soft, and over three times too high in rutile.", "pressure_at_this_lattice_GPa": -0.2, "static_permittivity": 4.59, "electronic_permittivity": 2.44}, "structure": {"about": "As relaxed above. The first 126 atoms are the film's.", "cell_in_the_plane_A": [[4.874, 0.0], [0.0, 13.681]], "symbols": "O Si O O Si O O Si O O Si O O Si O O Si O O Si O O Si O O Si O O Si O O Si O O Si O O Si O O Si O O Si O O Si O O Si O O Si O O Si O O Si O O Si O O Si O O Si O O Si O O Si O O Si O O Si O O Si O O Si O O Si O O Si O O Si O O Si O O Si O O Si O O Si O O Si O O Si O O Si O O Si O O Si O O Si O Ag Ag Ag Ag Ag Ag Ag Ag Ag Ag Ag Ag Ag Ag Ag Ag Ag Ag Ag Ag Ag Ag Ag Ag Ag Ag Ag Ag Ag Ag Ag Ag Ag Ag Ag Ag Ag Ag Ag Ag Ag Ag", "positions_A": "3.75 1.15 38.41; 1.47 3.06 36.62; 4.33 5.99 37.73; 2.42 4.13 37.29; 2.85 0.47 37.39; 4.84 3.50 36.74; 1.75 1.52 36.61; 3.85 4.77 36.86; 3.61 -0.12 36.00; 3.64 5.18 35.27; 3.68 0.34 34.49; 1.79 3.34 34.69; 4.69 1.60 34.29; 2.69 4.70 34.10; 2.29 0.83 33.81; 1.70 5.87 33.63; 1.25 2.02 33.73; 3.54 4.21 32.83; 1.15 2.54 32.20; 3.67 4.68 31.27; 4.26 0.83 31.23; 4.67 5.94 31.12; 0.29 2.13 30.88; 2.23 5.09 30.70; 4.22 3.39 30.48; 1.24 6.35 30.50; 1.27 1.85 29.63; 1.15 6.67 28.93; 1.26 2.14 28.03; 4.22 5.09 27.90; 2.21 3.41 27.72; 0.27 6.38 27.60; 4.65 2.49 27.52; 1.77 0.81 27.29; 3.69 3.74 27.17; 1.25 6.13 26.35; 3.68 3.99 25.58; 1.27 6.39 24.75; 1.78 2.47 24.64; 4.65 0.81 24.45; 2.72 3.75 24.30; 4.66 6.72 24.23; 1.80 5.05 24.03; 1.25 1.15 23.89; 3.61 3.47 22.99; 1.22 1.44 22.31; 3.67 3.77 21.40; 1.75 6.70 21.30; 4.64 5.03 21.14; 0.38 1.20 20.95; 2.21 4.12 20.81; 4.27 2.46 20.67; 1.21 5.38 20.53; 1.45 1.05 19.75; 1.12 5.68 18.96; 1.42 1.22 18.14; 4.34 4.15 17.58; 2.34 2.45 17.62; 0.39 5.50 17.52; 4.76 1.53 17.76; 4.19 6.74 17.32; 3.86 2.70 17.05; 1.42 5.53 16.32; 1.31 7.99 38.42; 3.91 9.90 36.62; 1.90 12.83 37.73; 4.86 10.97 37.29; 0.41 7.31 37.40; 2.41 10.34 36.74; 4.19 8.36 36.61; 1.41 11.61 36.86; 1.17 6.72 36.00; 1.20 12.02 35.27; 1.24 7.18 34.49; 4.23 10.19 34.69; 2.26 8.44 34.29; 0.26 11.54 34.10; 4.73 7.67 33.81; 4.14 12.71 33.62; 3.69 8.86 33.73; 1.10 11.06 32.83; 3.59 9.37 32.20; 1.24 11.52 31.27; 1.82 7.67 31.24; 2.24 12.78 31.11; 2.72 8.97 30.89; 4.67 11.93 30.70; 1.78 10.22 30.48; 3.68 13.19 30.49; 3.69 8.67 29.64; 3.60 13.51 28.92; 3.69 8.98 28.04; 1.77 11.93 27.93; 4.64 10.25 27.75; 2.70 13.21 27.61; 2.20 9.33 27.53; 4.21 7.66 27.28; 1.24 10.59 27.19; 3.66 12.94 26.34; 1.23 10.86 25.61; 3.69 13.22 24.74; 4.26 9.32 24.57; 2.23 7.65 24.44; 0.32 10.61 24.29; 2.21 13.56 24.20; 4.24 11.90 24.01; 3.71 7.97 23.87; 1.29 10.39 23.03; 3.68 8.19 22.27; 1.32 10.64 21.43; 4.34 13.56 21.16; 2.29 11.90 21.10; 2.71 7.96 21.00; 4.71 10.96 20.90; 1.84 9.29 20.73; 3.76 12.20 20.50; 3.60 7.66 19.70; 3.73 12.37 18.91; 3.63 8.03 18.13; 1.69 10.96 18.04; 4.60 9.30 17.91; 2.75 12.15 17.64; 2.16 8.39 17.54; 1.89 13.53 17.43; 1.16 9.65 17.21; 3.48 11.79 16.26; 4.70 1.88 6.00; 2.27 1.88 7.41; 4.71 1.89 8.93; 2.27 1.88 10.37; 4.69 1.89 11.85; 2.21 1.87 13.30; 4.56 1.97 14.79; 1.45 4.16 6.00; 3.89 4.16 7.41; 1.46 4.17 8.93; 3.88 4.19 10.40; 1.44 4.18 11.90; 3.89 4.21 13.36; 1.53 3.99 14.81; 4.70 8.72 6.00; 2.27 8.72 7.41; 4.71 8.73 8.93; 2.28 8.72 10.41; 4.73 8.72 11.92; 2.34 8.71 13.42; 4.80 8.77 14.93; 3.08 6.44 6.00; 0.64 6.44 7.41; 3.08 6.45 8.93; 0.64 6.45 10.41; 3.06 6.46 11.96; 0.61 6.46 13.45; 3.06 6.52 15.02; 1.45 11.00 6.00; 3.89 11.00 7.41; 1.46 11.01 8.93; 3.91 11.00 10.41; 1.49 11.00 11.94; 3.94 11.01 13.39; 1.54 10.93 14.98; 3.08 13.28 6.00; 0.64 13.28 7.41; 3.08 13.29 8.93; 0.65 13.27 10.39; 3.09 13.28 11.90; 0.64 13.28 13.37; 3.03 13.37 14.78"}, "run_times": ["structure search with the learned potential PET-MAD and D3 (168 atoms): 629 s on 16 vCPUs (AMD EPYC).", "r²SCAN+rVV10 relaxation of the stack in our DFT code (168 atoms): 787 s on 32 vCPUs (AMD EPYC).", "r²SCAN+rVV10 gating of the stack with frozen ions in our DFT code, 2 runs (168 atoms): 480 to 637 s each on 32 vCPUs (AMD EPYC).", "r²SCAN+rVV10 dielectric response of the bulk crystal in our DFT code (9 atoms): 28 s on 16 vCPUs (AMD EPYC)."]}